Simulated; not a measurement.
{"formula": "HgMnF2", "space_group": "R-3m", "property": "optical response and colour of a metal", "method": {"name": "r²SCAN+U+rVV10 (U = 1.7 eV on Mn)", "program": "dft", "known_error": "In our tests on 21 metals, its reflectance near 633 nm missed the measured one by 4 percentage points in the median, but by 19 to 28 in copper, TiN and AuAl₂, and in an earlier test by 38 in VN."}, "notes": ["The spectrum is that of independent particles, without local fields or spin–orbit coupling. The free electrons' damping isn't calculated, but taken as 0.1 eV. The transitions between bands are smeared by 0.1 eV, and their lifetimes, which would smooth peaks and dips, are left out.", "A reflectance is a flat surface's at normal incidence, and the colour is that of its mirror reflection in daylight. They and ε are means over polarisations. The film is free-standing and has that mean ε, and the sunlight is AM1.5G. The sphere is far smaller than the wavelength, and a value for a range is a mean over photon energy. The dip is the lowest clear local minimum from 390 to 750 nm, and its place is only rough.", "These are the figures of the magnetic order that is given, and can change much with that order. The plasma energy and colour can be far off if the moments are false.", "The remaining notes are on the crystal's structure and ground state.", "r²SCAN+U+rVV10 can choose the wrong magnetic order, or give one to a crystal that really has none."], "caution": "Some of these results are doubtful; see the notes after them.", "structure": {"cell": {"a": 3.309, "c": 24.287}, "sites": [["Hg", "3a", 0, 0, 0], ["Mn", "3b", 0, 0, 0.5], ["F", "6c", 0, 0, 0.1279]], "relaxed_in": "r²SCAN+U+rVV10 (U = 1.7 eV on Mn)", "starting_structure": "a calculated one from the Alexandria database"}, "values": {"unscreened_plasma_energy_of_free_electrons_eV": null, "polarisation_of_plasmon_and_onset": "none, as they are those of the mean ε", "lowest_plasmon_eV": null, "interband_onset_eV": 1.3, "reflectance_percent": {"450 nm": 33, "550 nm": 34, "633 nm": 35, "650 nm": 35}, "permittivity_at_633_nm": {"ε1": 2.3, "ε2": 11}, "dip_in_reflectance": {"wavelength_nm": 440, "reflectance_percent": 32}, "interband_ε2": {"0.5 eV": 0.0, "0.75 eV": 0.0, "1 eV": 0.0, "1.25 eV": 0.2, "1.5 eV": 15, "2 eV": 10, "3 eV": 5.1, "5 eV": 0.83}, "colour_CIELAB": {"L*": 65, "a*": 0, "b*": 1, "C*": 1}, "sunlight_absorbed_by_an_opaque_piece_percent": 67, "daylight_through_a_10_nm_film_percent": 46, "width_of_hyperbolic_range_eV": 0.0, "absorption_of_a_small_sphere_in_water_um2_per_um3": {"400 to 700 nm": 17, "700 to 1350 nm": 1.4}, "mean_interband_ε2_from_800_to_2500_nm": 2.3}, "ground_state": {"method": "r²SCAN+U+rVV10", "program": "dft", "energy_above_hull_meV_per_atom": 156, "magnetic_order": "ferromagnetic", "kind_of_order_is_decided_in_this_method": false}, "notes_on_the_results": {"notes": ["In this method it is a semimetal, whose few free carriers depend on how the Fermi level is smeared. Their plasma energy comes out about 0.2 eV (0.2 across c and 0.1 along c), which is too rough to count as a value, and the plasmon gets none either.", "Up to 8 eV, the mean ε₂ of the transitions between bands has local peaks of 16 at 1.6 eV and 3.2 at 6.0 eV. It first reaches 1 at 1.30 eV.", "At 633 nm, by axis, ε is 1.8 + 16i across c and 3.4 + 0.00i along c. Depending on the polarisation, it reflects 48% across c and 9% along c, a contrast of 40 points by the unrounded values.", "Between 0.5 and 5 eV, a small sphere of it in water absorbs with its most prominent peak at 3.59 eV, where its cross-section for each volume is 83 μm² per μm³ and ε is −2.5 + 2.7i for the polarisation that absorbs most. The sphere's plasmon needs ε₁ near −3.5 and a small ε₂.", "From 2.17 eV to 4.80 eV, ε₁ is negative for one polarisation and positive for another, and that is the widest of several such stretches. But to count as hyperbolic it has to be larger in size than ε₂ in both, and no such range is 0.05 eV wide. Within that stretch it comes nearest at 3.44 eV, where ε is −3.3 + 3.3i across c and 3.9 + 0.09i along c.", "The remaining notes are on the crystal's structure and ground state.", "The crystal's strongest bonds, judged by their lengths, formed layers before its relaxation, and now form a three-dimensional network.", "The magnetic order is undecided, since the lowest states are too close to rank with confidence.", "The gap depends on the order: in r²SCAN+U+rVV10 and on the same k-points, another state, with opposed spins and no net moment, has a gap of 0.26 eV.", "The crystal comes out as a metal with its U, which suits insulators: a U favours moments, and an order of charges or orbitals that would open a gap can be missed."]}, "run_times": {"this_property": ["r²SCAN+U+rVV10 single point with independent-particle optics (4 atoms, 3,200 k-points, 56 bands, k·p interpolation between the k-points, spin-polarised): 64 s on 16 vCPUs (Intel Xeon)."]}}